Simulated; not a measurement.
{"formula": "V3PdCu", "space_group": "I4mm", "property": "relaxed structure and formation energy", "method": {"name": "r²SCAN", "program": "dft", "known_error": "On magnetic metals in our tests, it missed measured formation enthalpies by 0.08 eV per atom and volumes by 2% on average. Its competing phases and elements may have used any of our builds. Put on one zero, their energies agreed within 0.13 meV per atom in nine of ten, but about one magnetic run in fifty ended in another state."}, "notes": ["A learned potential took the relaxation's first steps, and DFT finished it. No distortion of lower symmetry was looked for, except any that an order of spins or orbitals brings, so the crystal may be unstable against one.", "The hull is built from a list of measured and predicted phases of these elements, in the same method. Most of those were relaxed by a learned potential and then loosely by DFT, which in a few left the potential's cell as it was.", "In our tests the cohesive energies of 22 transition metals missed by 0.4 eV per atom on average, and a compound carries its elements' errors in proportion.", "The states at the Fermi level are averaged over about 0.1 eV.", "A label such as V1 counts that element's sites, in the structure's order.", "The formation energy is relative to bcc V, fcc Pd (ferromagnetic in r²SCAN, unlike the real metal; the moments lower that metal by about 10 meV per Pd atom) and fcc Cu.", "Our list of phases has no other structure of this formula, so none was compared.", "r²SCAN can give a metal moments that are too large, or that the real one lacks, and can choose the wrong order."], "values": {"formation_energy_eV_per_atom": -0.13, "energy_above_hull_meV_per_atom": 0, "cohesive_energy_eV_per_atom": 4.53, "band_gap_eV": 0.0, "states_at_fermi_level_per_eV_per_atom": 0.84, "unenhanced_sommerfeld_coefficient_mJ_per_K2_per_mol_of_atoms": 1.97, "density_g_per_cm3": 7.99, "volume_Å3_per_atom": 13.42, "magnetic_order": "antiferromagnetic", "kind_of_order_is_decided_in_this_method": true, "net_moment_μB_per_formula_unit": 0.0, "dimensions_of_bonding": 3, "is_polar": true, "nearest_neighbours_Å": {"V–Cu": 2.56, "V–V": 2.57, "Pd–Cu": 2.61}, "neighbours": {"V1": "4 Cu at 2.56 Å, 9 V (4 at 2.57, 1 at 2.85 and 4 at 3.04 Å) and 1 Pd at 2.87 Å", "V2": "9 V (4 at 2.59, 1 at 2.85 and 4 at 3.04 Å), 4 Pd at 2.64 Å and 1 Cu at 3.01 Å", "V3": "12 V (4 at 2.57, 4 at 2.59 and 4 at 3.04 Å), 1 Cu at 2.79 Å and 1 Pd at 2.98 Å", "Pd": "4 Cu at 2.61 Å, 6 V (4 at 2.64, 1 at 2.87 and 1 at 2.98 Å) and 4 Pd at 3.04 Å", "Cu": "6 V (4 at 2.56, 1 at 2.79 and 1 at 3.01 Å), 4 Pd at 2.61 Å and 4 Cu at 3.04 Å"}, "lowest_mixture_of_other_formulas": [{"formula": "V5Pd", "space_group": "C2/m", "share_of_atoms": 0.514, "formation_energy_eV_per_atom": -0.126, "structure_is_by_analogy": true}, {"formula": "V3Pd2", "space_group": "I4/mmm", "share_of_atoms": 0.286, "formation_energy_eV_per_atom": -0.228, "structure_is_from": "OQMD"}, {"formula": "Cu", "share_of_atoms": 0.2}], "energy_above_that_mixture_meV_per_atom": 0}, "structure": {"cell": {"a": 3.043, "c": 14.495}, "sites": [["V", "2a", 0, 0, 0], ["V", "2a", 0, 0, 0.1965], ["V", "2a", 0, 0, 0.5967], ["Pd", "2a", 0, 0, 0.8022], ["Cu", "2a", 0, 0, 0.4042]], "relaxed_in": "r²SCAN", "before_relaxation": {"source": "a calculated one from the Open Quantum Materials Database", "space_group": "I4mm", "cell": {"a": 3.007, "c": 14.736}, "sites": [["V", "2a", 0, 0, 0], ["V", "2a", 0, 0, 0.1885], ["V", "2a", 0, 0, 0.5924], ["Pd", "2a", 0, 0, 0.7946], ["Cu", "2a", 0, 0, 0.4022]]}}, "notes_on_the_results": {"notes": ["The relaxed crystal is itself among the listed phases, one from OQMD."]}, "run_times": {"relaxation_and_ground_state": ["The learned potential PET-OMat, first guess at the structure, which DFT may not use (5 atoms): 9 s on 4 vCPUs (Intel Xeon).", "r²SCAN single point, 11 runs: from 7 s (5 atoms, 512 k-points, light settings) to 36 s (10 atoms, 256 k-points, spin-polarised, light settings) on 4 vCPUs, summing to 3.1 min.", "r²SCAN single point (10 atoms, 672 k-points, spin-polarised): 23 s on 16 vCPUs (AMD EPYC).", "r²SCAN relaxation, 2 runs (5 atoms, 576 k-points, 6 steps): 15 s each on 4 vCPUs (AMD EPYC).", "r²SCAN relaxation, 2 runs: 11 s (5 atoms, 1,600 k-points, 5 steps) and 21 s (10 atoms, 288 k-points, spin-polarised, 6 steps) on 16 vCPUs (AMD EPYC).", "r²SCAN single point with band energies (10 atoms, 672 k-points, bands at 286 k-points, spin-polarised): 54 s on 16 vCPUs (AMD EPYC).", "Together these used 44 vCPU-minutes."]}}